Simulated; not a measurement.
{"formula": "RhPdCuSn", "space_group": "F-43m", "property": "orbital make-up of the electronic states", "method": {"name": "r²SCAN, with Löwdin's projections of the states", "program": "our DFT code", "known_error": "In our tests on 61 crystals, our DFT code and VASP agreed within 0.05 eV on a centre and 1 point on a share nine times in ten, but another choice of orbitals often changes a share by 10 to 60% of itself, and typically moves a centre by 0.1 eV, or by 0.3 for an early metal's d and 0.7 for a metal's p."}, "notes": ["Our DFT code projects the states on free atoms' orbitals, made orthogonal by Löwdin's method, and our own script averages over energy, so counts and shares are approximate.", "A shell's centre is the mean energy of the middle 80% of its filled states, over all its element's atoms, and its marks are the means around their 10% and 90% points. Its count includes its share of the bonds, so a formally empty shell has one too.", "Energies are from the Fermi level, and states are counted down to −12 eV, or −17 for Sn 5s and Sn 5p. A shell may have gaps between its marks, so its centre is a mean and needn't be a level. Weight in a distant band can pull a mark far out, and the centre too.", "Densities of states are of both spins, and are converged to about 5%, except beside narrow peaks and in dips. Those at the Fermi level are averaged over about 0.1 eV, so beside a steep edge they take in its tail.", "The rest of the states lies in shells that aren't named, such as most elements' outer s, or in no orbital, as between the atoms. Most metals' empty p shells aren't projected on, so their neighbours' counts and shares take in part of that weight.", "These states are calculated without spin–orbit coupling, which would split Sn 5p."], "values": {"filled_shells": {"Rh 4d": {"electrons_per_atom": 8.6, "centre_eV": -2.57, "lower_mark_eV": -4.9, "upper_mark_eV": -1.0}, "Pd 4d": {"electrons_per_atom": 9.4, "centre_eV": -3.68, "lower_mark_eV": -5.4, "upper_mark_eV": -1.7}, "Cu 3d": {"electrons_per_atom": 9.8, "centre_eV": -2.61, "lower_mark_eV": -4.1, "upper_mark_eV": -1.4}, "Sn 5s": {"electrons_per_atom": 1.3, "centre_eV": -8.73, "lower_mark_eV": -10.0, "upper_mark_eV": -3.6}, "Sn 5p": {"electrons_per_atom": 2.7, "centre_eV": -4.43, "lower_mark_eV": -6.4, "upper_mark_eV": -1.3}}, "states_at_the_fermi_level_per_eV_per_atom": 0.58, "mean_states_per_eV_per_atom_in_ranges_from_the_fermi_level": {"−1.5 to 0 eV": 0.79, "−0.3 to 0 eV": 0.44, "0 to 0.3 eV": 0.51, "0 to 1.5 eV": 0.38}, "shares_at_the_fermi_level_percent": {"Rh 4d": 42, "Sn 5p": 22, "Pd 4d": 16, "Cu 3d": 5, "Sn 5s": 2, "the rest": 13}, "states_at_the_fermi_level_per_eV_per_atom_of_its_element": {"Rh 4d": 0.97, "Pd 4d": 0.38, "Cu 3d": 0.11, "Sn 5s": 0.044, "Sn 5p": 0.51}}, "structure": {"cell": {"a": 6.208}, "sites": [["Rh", "4a", 0, 0, 0], ["Pd", "4b", 0.5, 0.5, 0.5], ["Cu", "4c", 0.25, 0.25, 0.25], ["Sn", "4d", 0.75, 0.75, 0.75]], "relaxed_in": "r²SCAN", "starting_structure": "a calculated one from the Alexandria database"}, "ground_state": {"method": "r²SCAN", "program": "our DFT code", "energy_above_hull_meV_per_atom": 22, "magnetic_order": "none"}, "notes_on_the_results": {"notes": ["Within 1.5 eV of the Fermi level the density of states, per eV and atom and averaged over about 0.1 eV, is highest (2.08) at −1.40 eV. It stays above half of that from −1.63 to −1.02 eV, which reaches beyond those 1.5 eV. Within 1.5 eV of the Fermi level it is lowest (0.22) at −0.60 eV."]}, "run_times": {"this_property": ["Our DFT code, r²SCAN single point with density of states (4 atoms, 10×10×10 k-mesh, 18×18×18 k-mesh for the density of states): 23 s on 4 vCPUs (AMD EPYC)."]}}